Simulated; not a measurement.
{"material": "Nb₃Pt on Ga₂AsSb(001)", "family": "metallic compounds on III–V and II–VI semiconductors", "design": {"semiconductor": "Ga2AsSb", "face": "(001)", "contact": "Nb3Pt"}, "name": "Nb₃Pt on Ga₂AsSb(001)", "semiconductor": "Ga2AsSb", "semiconductor_face": "(001)", "contact": "Nb3Pt", "contact_structure": "relaxed from COD 1538015", "contact_space_group": "Pm-3n", "spin": "none, so any magnetic order is left out", "terminating_element": null, "segregated_element": null, "method": "Periodic cells of alternating semiconductor and contact, each with two interfaces and its own orientation of the contact, which takes the strain. The learned potential PET-MAD chose each cell's endings and arrangement. Our DFT code then relaxed all but the semiconductor's middle in r²SCAN (PAW, 480 eV). A barrier joins r²SCAN's Fermi level to the bulk's HSE06 band edges through the electrostatic potential in that middle, with spin–orbit coupling in the valence edge. It and the interface energy are means of the cell's two interfaces. The interface energy is against the bulk semiconductor and the strained contact, whose strain energy is the learned potential's, at the chemical potentials given, which are in the middle of any range that is left free, and against the pure element for any added atoms. That with no reservoir has each cell at the potentials that favour it least, of those that the two crystals allow with the difference between the two mixed elements held as given. A relaxation has settled once its forces are under 0.12 eV/Å and the next step promises under 0.03 eV, or once they are under 0.35 eV/Å and two steps have gained under 0.03 eV.", "check_against_measurements": {"summary": "This method failed its comparison with measurements on such contacts. Against 47 published barriers of cleanly laid contacts on III–V crystals, nearly all pure metals and two on an antimony-covered face, it was 0.30 eV off (root mean square), and 0.19 eV too low on average. The difference between two contacts on one crystal was 0.22 eV off, which is worse than the 0.17 eV of predicting none, though the difference between two semiconductors under one metal did beat that. These compounds, the ordered alloys and interface energies are unchecked. So these values are this method's, and aren't known to be a real contact's.", "properties": {}}, "notes": ["with one cell, the barrier is that of the arrangement found, and another search could give a different one", "arsenic's chemical potential is against its layers as r²SCAN relaxed them, which lie much further apart than in grey arsenic", "every interface is clean and at 0 K; the search lets the outer 3 to 4 Å of each crystal mix, which for a reactive metal can take up most or all of the contact, as that may be only 11 Å thick", "the search is short and can miss the lowest arrangement, and the barriers have no image lowering or band bending", "the k-mesh is shifted to leave out the zone's centre, so states at a band's very edge aren't sampled; a negative barrier means that the Fermi level lies in the band, and its size is rough", "VASP supplied the band edges' small steps from the k-mesh to the true extrema, and the spin–orbit shift", "the two mixed elements' chemical potentials differ as the energies of formation of GaAs and GaSb do, or as nearly as the contact allows", "Ga₂AsSb is an ordered crystal, which stands for the alloy with equal parts", "a parent compound's calculated gap is 0.2 to 0.4 eV too narrow, so this crystal's is probably narrower than the real alloy's"], "caution": "Some of these results are doubtful; see the notes after them.", "electron_barrier_eV": 0.07, "hole_barrier_eV": 0.34, "hse06_band_gap_eV": 0.41, "interface_energy_J_per_m2": 0.93, "interface_energy_with_no_reservoir_J_per_m2": 1.3, "values_are": "means over the cells", "cells_without_a_result": 0, "barrier_standard_error_eV": 0.14, "barrier_standard_error_is": "from the 0.14 eV by which such a contact's cells usually scatter", "chemical_potentials_against_the_elements_eV": {"Ga": -0.2, "As": -0.63, "Sb": -0.2, "Nb": -0.3, "Pt": -0.91}, "cells": [{"contact_face": "(110)", "contact_strains_percent": [-1.1, -6.8], "area_angstrom2": 104.6, "formula": "As30Ga48Nb72Pt20Sb24", "electron_barrier_eV": 0.07, "hole_barrier_eV": 0.34, "interface_energy_J_per_m2": 0.93, "depth_of_the_deepest_atom_whose_bonding_differs_from_the_bulks_angstrom": 4.4, "k_mesh": [4, 2, 1], "largest_force_eV_per_angstrom": 0.081, "relaxation_settled": true, "thickest_mixed_layer_angstrom": 1.3, "contact_atoms": 92, "contact_atoms_over_3.6_angstrom_from_the_semiconductors": 54, "structure_from_the_learned_potential": {"lattice_angstrom": [[8.351, 0.0, 0.0], [0.0, 12.527, 0.0], [-2.721, 4.09, 39.141]], "species": ["Pt", "Pt", "Pt", "Pt", "Pt", "Pt", "Nb", "Nb", "Nb", "Nb", "Nb", "Nb", "Nb", "Nb", "Nb", "Nb", "Nb", "Nb", "Nb", "Nb", "Nb", "Nb", "Nb", "Nb", "As", "As", "As", "As", "As", "As", "Pt", "Ga", "Ga", "Ga", "Ga", "Ga", "Ga", "Sb", "Sb", "Sb", "Sb", "Sb", "Sb", "Ga", "Ga", "Ga", "Ga", "Ga", "Ga", "As", "As", "As", "As", "As", "As", "Ga", "Ga", "Ga", "Ga", "Ga", "Ga", "Sb", "Sb", "Sb", "Sb", "Sb", "Sb", "Ga", "Ga", "Ga", "Ga", "Ga", "Ga", "As", "As", "As", "As", "As", "As", "Ga", "Ga", "Ga", "Ga", "Ga", "Ga", "Sb", "Sb", "Sb", "Sb", "Sb", "Sb", "Ga", "Ga", "Ga", "Ga", "Ga", "Ga", "As", "As", "As", "As", "As", "As", "Ga", "Ga", "Ga", "Ga", "Ga", "Ga", "Sb", "Sb", "Sb", "Sb", "Sb", "Sb", "Ga", "Ga", "Ga", "Ga", "Ga", "Ga", "Pt", "As", "As", "As", "As", "As", "As", "Nb", "Nb", "Nb", "Nb", "Nb", "Nb", "Nb", "Nb", "Nb", "Nb", "Nb", "Nb", "Nb", "Nb", "Nb", "Nb", "Nb", "Nb", "Pt", "Pt", "Pt", "Pt", "Pt", "Pt", "Nb", "Nb", "Nb", "Nb", "Nb", "Nb", "Nb", "Nb", "Nb", "Nb", "Nb", "Nb", "Nb", "Nb", "Nb", "Nb", "Nb", "Nb", "Pt", "Pt", "Pt", "Pt", "Pt", "Pt", "Nb", "Nb", "Nb", "Nb", "Nb", "Nb", "Nb", "Nb", "Nb", "Nb", "Nb", "Nb", "Nb", "Nb", "Nb", "Nb", "Nb", "Nb"], "cartesian_positions_angstrom": [[7.021, 6.283, -17.403], [5.6, 2.002, -17.407], [1.434, 2.026, -17.354], [2.842, 6.26, -17.344], [4.212, 10.397, -17.25], [8.411, 10.412, -17.246], [3.508, 3.618, -16.465], [0.76, 4.666, -16.463], [0.688, 7.796, -16.346], [3.584, 0.49, -16.352], [6.36, 8.847, -16.247], [6.261, 11.959, -16.262], [6.31, 4.139, -15.86], [3.54, 8.309, -15.434], [0.735, -0.024, -15.445], [4.934, 6.202, -15.438], [7.686, 2.076, -15.463], [2.135, 10.408, -15.22], [2.101, 2.481, -14.483], [2.159, 5.801, -14.484], [7.601, 6.621, -14.351], [5.024, 1.666, -14.344], [7.734, 9.969, -14.258], [4.892, 10.849, -14.268], [3.988, 4.138, -13.836], [0.258, 4.139, -13.84], [1.366, 8.191, -13.752], [2.916, 0.1, -13.762], [5.602, 8.251, -13.704], [7.026, 0.047, -13.728], [6.298, 4.177, -13.213], [2.12, 10.418, -12.376], [2.053, 2.184, -11.873], [6.297, 10.468, -11.856], [2.092, 6.14, -11.871], [6.214, 6.137, -11.73], [6.276, 2.228, -11.708], [4.076, 10.428, -10.413], [0.153, 10.464, -10.409], [4.117, 2.047, -10.217], [0.025, 6.316, -10.234], [4.125, 6.306, -10.194], [0.026, 2.055, -10.187], [4.136, 12.478, -8.687], [0.05, 8.41, -8.696], [-0.001, 12.483, -8.659], [4.193, 8.407, -8.665], [8.342, 4.196, -8.653], [4.174, 4.171, -8.652], [6.243, -0.039, -7.311], [6.259, 4.182, -7.28], [6.296, 8.393, -7.317], [2.078, 12.499, -7.275], [2.083, 4.185, -7.283], [2.108, 8.387, -7.283], [6.264, 10.441, -5.901], [6.262, 2.08, -5.92], [6.265, 6.282, -5.919], [2.088, 10.442, -5.886], [2.086, 2.096, -5.909], [2.089, 6.271, -5.909], [0.0, 10.439, -4.326], [8.351, 2.088, -4.326], [0.0, 6.264, -4.326], [4.176, 10.439, -4.326], [4.176, 2.088, -4.326], [4.176, 6.264, -4.326], [0.0, 0.0, -2.748], [8.351, 4.176, -2.748], [8.351, 8.351, -2.748], [4.176, 12.527, -2.748], [4.176, 4.176, -2.748], [4.176, 8.351, -2.748], [6.264, 0.0, -1.374], [6.264, 4.176, -1.374], [6.264, 8.351, -1.374], [2.088, 12.527, -1.374], [2.088, 4.176, -1.374], [2.088, 8.351, -1.374], [6.264, 10.439, 0.0], [6.264, 2.088, 0.0], [6.264, 6.264, 0.0], [2.088, 10.439, 0.0], [2.088, 2.088, 0.0], [2.088, 6.264, 0.0], [0.0, 10.439, 1.579], [8.351, 2.088, 1.579], [0.0, 6.264, 1.579], [4.176, 10.439, 1.579], [4.176, 2.088, 1.579], [4.176, 6.264, 1.579], [0.0, 0.0, 3.158], [8.351, 4.176, 3.158], [8.351, 8.351, 3.158], [4.176, 12.527, 3.158], [4.176, 4.176, 3.158], [4.176, 8.351, 3.158], [6.264, 0.0, 4.531], [6.264, 4.176, 4.531], [6.264, 8.351, 4.531], [2.088, 12.527, 4.531], [2.088, 4.176, 4.531], [2.088, 8.351, 4.531], [6.152, 10.446, 5.918], [6.497, 2.06, 5.942], [6.153, 6.276, 5.884], [2.177, 10.426, 5.946], [2.177, 2.077, 5.823], [2.012, 6.272, 5.937], [8.32, 10.223, 7.441], [4.274, 2.495, 7.415], [4.176, 10.894, 7.651], [8.195, 5.981, 7.61], [4.081, 6.136, 7.621], [0.324, 2.206, 7.72], [6.519, 3.877, 8.677], [3.978, 8.508, 8.688], [0.358, 12.358, 8.836], [7.911, 8.159, 9.112], [4.674, 1.054, 9.601], [1.878, 5.229, 9.442], [2.579, 2.813, 9.608], [5.8, 8.311, 10.589], [1.549, 8.307, 10.651], [2.822, 12.275, 10.724], [6.986, 12.365, 10.706], [4.39, 4.148, 10.771], [8.359, 4.042, 10.859], [3.587, 6.674, 11.004], [0.814, 1.488, 11.198], [0.725, 10.79, 11.249], [3.681, 9.832, 11.193], [6.34, 2.413, 11.298], [6.427, 5.757, 11.315], [3.559, 1.956, 12.269], [0.858, 6.175, 12.309], [2.206, 4.057, 12.352], [4.948, 12.398, 12.391], [7.796, 8.231, 12.383], [6.373, 10.317, 12.366], [4.945, 7.701, 13.136], [2.127, 11.867, 13.245], [7.798, 0.407, 13.228], [2.258, 8.776, 13.192], [5.03, 4.61, 13.289], [7.71, 3.505, 13.33], [1.497, 1.969, 14.185], [2.914, 6.148, 14.164], [7.094, 6.149, 14.201], [5.646, 1.956, 14.192], [8.458, 10.315, 14.219], [4.285, 10.317, 14.203], [6.391, 11.912, 15.173], [0.835, 7.733, 15.142], [3.593, 3.535, 15.156], [6.354, 8.722, 15.148], [0.801, 4.576, 15.169], [3.566, 0.39, 15.17], [3.596, 8.228, 16.074], [6.365, 4.049, 16.126], [0.813, 12.413, 16.115], [4.989, 6.146, 16.085], [7.76, 1.961, 16.118], [2.204, 10.321, 16.094], [4.981, 10.842, 17.025], [7.76, 6.656, 17.031], [2.187, 2.467, 17.037], [7.774, 9.809, 17.026], [2.209, 5.629, 17.013], [4.99, 1.464, 17.049], [1.51, 8.231, 17.976], [4.269, 4.04, 18.014], [7.078, 12.413, 18.02], [5.674, 8.238, 17.981], [8.457, 4.048, 18.01], [2.91, 12.423, 18.028], [3.607, 9.825, 18.943], [6.369, 5.618, 18.958], [0.812, 1.457, 19.006], [3.574, 6.638, 18.946], [6.365, 2.478, 19.014], [0.811, 10.846, 18.967], [0.792, 6.122, 19.888], [3.59, 1.966, 19.984], [6.392, 10.339, 19.899], [2.179, 4.023, 19.904], [5.002, 12.437, 19.914], [7.768, 8.231, 19.872], [2.16, 8.77, 20.769], [4.966, 4.539, 20.874], [7.755, 0.416, 20.902], [5.021, 7.697, 20.768], [7.78, 3.52, 20.901], [2.216, 11.922, 20.888]]}, "structure_relaxed_in_r2scan": {"lattice_angstrom": [[8.351, 0.0, 0.0], [0.0, 12.527, 0.0], [-2.718, 4.083, 39.205]], "species": ["Pt", "Pt", "Pt", "Pt", "Pt", "Pt", "Nb", "Nb", "Nb", "Nb", "Nb", "Nb", "Nb", "Nb", "Nb", "Nb", "Nb", "Nb", "Nb", "Nb", "Nb", "Nb", "Nb", "Nb", "As", "As", "As", "As", "As", "As", "Pt", "Ga", "Ga", "Ga", "Ga", "Ga", "Ga", "Sb", "Sb", "Sb", "Sb", "Sb", "Sb", "Ga", "Ga", "Ga", "Ga", "Ga", "Ga", "As", "As", "As", "As", "As", "As", "Ga", "Ga", "Ga", "Ga", "Ga", "Ga", "Sb", "Sb", "Sb", "Sb", "Sb", "Sb", "Ga", "Ga", "Ga", "Ga", "Ga", "Ga", "As", "As", "As", "As", "As", "As", "Ga", "Ga", "Ga", "Ga", "Ga", "Ga", "Sb", "Sb", "Sb", "Sb", "Sb", "Sb", "Ga", "Ga", "Ga", "Ga", "Ga", "Ga", "As", "As", "As", "As", "As", "As", "Ga", "Ga", "Ga", "Ga", "Ga", "Ga", "Sb", "Sb", "Sb", "Sb", "Sb", "Sb", "Ga", "Ga", "Ga", "Ga", "Ga", "Ga", "Pt", "As", "As", "As", "As", "As", "As", "Nb", "Nb", "Nb", "Nb", "Nb", "Nb", "Nb", "Nb", "Nb", "Nb", "Nb", "Nb", "Nb", "Nb", "Nb", "Nb", "Nb", "Nb", "Pt", "Pt", "Pt", "Pt", "Pt", "Pt", "Nb", "Nb", "Nb", "Nb", "Nb", "Nb", "Nb", "Nb", "Nb", "Nb", "Nb", "Nb", "Nb", "Nb", "Nb", "Nb", "Nb", "Nb", "Pt", "Pt", "Pt", "Pt", "Pt", "Pt", "Nb", "Nb", "Nb", "Nb", "Nb", "Nb", "Nb", "Nb", "Nb", "Nb", "Nb", "Nb", "Nb", "Nb", "Nb", "Nb", "Nb", "Nb"], "cartesian_positions_angstrom": [[6.995, 6.315, -17.412], [5.608, 1.983, -17.417], [1.42, 2.045, -17.33], [2.833, 6.252, -17.325], [4.21, 10.41, -17.229], [8.4, 10.413, -17.214], [3.516, 3.609, -16.438], [0.736, 4.686, -16.441], [0.704, 7.792, -16.33], [3.545, 0.505, -16.333], [6.334, 8.846, -16.262], [6.271, 11.976, -16.27], [6.302, 4.146, -15.9], [3.531, 8.299, -15.407], [0.721, -0.002, -15.407], [4.921, 6.206, -15.422], [7.68, 2.086, -15.435], [2.127, 10.413, -15.183], [2.086, 2.492, -14.451], [2.158, 5.8, -14.451], [7.568, 6.599, -14.381], [5.035, 1.698, -14.383], [7.698, 9.986, -14.278], [4.912, 10.842, -14.296], [3.992, 4.137, -13.836], [0.246, 4.153, -13.841], [1.307, 8.203, -13.711], [2.952, 0.096, -13.712], [5.601, 8.236, -13.671], [6.999, 0.067, -13.677], [6.294, 4.165, -13.206], [2.096, 10.428, -12.339], [2.123, 2.197, -11.831], [6.272, 10.426, -11.861], [2.075, 6.123, -11.832], [6.247, 6.138, -11.751], [6.3, 2.194, -11.746], [4.073, 10.418, -10.428], [0.116, 10.447, -10.427], [4.173, 2.019, -10.193], [0.022, 6.324, -10.199], [4.153, 6.306, -10.213], [0.042, 2.038, -10.209], [4.135, 12.445, -8.675], [0.051, 8.423, -8.675], [-0.007, 12.464, -8.675], [4.193, 8.407, -8.675], [8.345, 4.18, -8.666], [4.191, 4.166, -8.664], [6.246, -0.052, -7.309], [6.268, 4.174, -7.281], [6.29, 8.398, -7.309], [2.069, 12.487, -7.279], [2.092, 4.174, -7.291], [2.115, 8.384, -7.278], [6.264, 10.437, -5.895], [6.262, 2.065, -5.926], [6.266, 6.282, -5.925], [2.088, 10.436, -5.885], [2.087, 2.08, -5.918], [2.089, 6.267, -5.916], [0.0, 10.439, -4.326], [8.351, 2.088, -4.326], [0.0, 6.264, -4.326], [4.176, 10.439, -4.326], [4.176, 2.088, -4.326], [4.176, 6.264, -4.326], [0.0, 0.0, -2.748], [8.351, 4.176, -2.748], [8.351, 8.351, -2.748], [4.176, 12.527, -2.748], [4.176, 4.176, -2.748], [4.176, 8.351, -2.748], [6.264, 0.0, -1.374], [6.264, 4.176, -1.374], [6.264, 8.351, -1.374], [2.088, 12.527, -1.374], [2.088, 4.176, -1.374], [2.088, 8.351, -1.374], [6.264, 10.439, 0.0], [6.264, 2.088, 0.0], [6.264, 6.264, 0.0], [2.088, 10.439, 0.0], [2.088, 2.088, 0.0], [2.088, 6.264, 0.0], [0.0, 10.439, 1.579], [8.351, 2.088, 1.579], [0.0, 6.264, 1.579], [4.176, 10.439, 1.579], [4.176, 2.088, 1.579], [4.176, 6.264, 1.579], [0.0, 0.0, 3.158], [8.351, 4.176, 3.158], [8.351, 8.351, 3.158], [4.176, 12.527, 3.158], [4.176, 4.176, 3.158], [4.176, 8.351, 3.158], [6.264, 0.0, 4.531], [6.264, 4.176, 4.531], [6.264, 8.351, 4.531], [2.088, 12.527, 4.531], [2.088, 4.176, 4.531], [2.088, 8.351, 4.531], [6.137, 10.45, 5.879], [6.473, 2.045, 5.969], [6.159, 6.291, 5.896], [2.202, 10.424, 5.91], [2.211, 2.074, 5.82], [2.044, 6.265, 5.968], [8.325, 10.295, 7.346], [4.258, 2.615, 7.446], [4.185, 10.957, 7.57], [8.199, 5.97, 7.591], [4.12, 6.228, 7.668], [0.397, 2.115, 7.738], [6.656, 3.759, 8.71], [4.032, 8.64, 8.698], [0.386, 12.302, 8.93], [7.891, 8.237, 8.962], [4.566, 1.178, 9.642], [1.776, 5.234, 9.461], [2.482, 2.847, 9.616], [5.9, 8.316, 10.576], [1.453, 8.35, 10.683], [2.831, 12.192, 10.75], [6.961, 12.391, 10.718], [4.363, 4.193, 10.818], [8.325, 4.11, 10.924], [3.588, 6.746, 10.681], [0.849, 1.548, 11.318], [0.69, 10.821, 11.384], [3.687, 9.748, 11.309], [6.325, 2.433, 11.267], [6.395, 5.797, 11.441], [3.567, 1.966, 12.28], [0.876, 6.209, 12.359], [2.203, 4.066, 12.423], [4.942, 12.394, 12.45], [7.763, 8.232, 12.535], [6.348, 10.311, 12.398], [4.92, 7.672, 13.137], [2.154, 11.861, 13.306], [7.763, 0.43, 13.258], [2.242, 8.734, 13.261], [4.971, 4.655, 13.341], [7.688, 3.526, 13.362], [1.456, 1.946, 14.241], [2.862, 6.136, 14.369], [7.085, 6.121, 14.322], [5.64, 1.982, 14.246], [8.44, 10.348, 14.297], [4.278, 10.325, 14.273], [6.381, 11.932, 15.218], [0.794, 7.743, 15.208], [3.574, 3.51, 15.182], [6.337, 8.729, 15.202], [0.792, 4.552, 15.236], [3.55, 0.387, 15.219], [3.596, 8.245, 16.132], [6.331, 4.043, 16.19], [0.818, 12.428, 16.179], [4.98, 6.154, 16.176], [7.752, 1.974, 16.196], [2.19, 10.326, 16.17], [4.972, 10.851, 17.099], [7.756, 6.646, 17.119], [2.192, 2.442, 17.115], [7.751, 9.826, 17.108], [2.179, 5.608, 17.115], [4.977, 1.472, 17.106], [1.506, 8.23, 18.015], [4.256, 4.068, 18.082], [7.074, 12.418, 18.074], [5.665, 8.232, 18.02], [8.436, 4.04, 18.063], [2.902, 12.397, 18.117], [3.608, 9.806, 19.016], [6.362, 5.628, 19.04], [0.796, 1.471, 19.084], [3.56, 6.65, 19.021], [6.348, 2.467, 19.091], [0.802, 10.841, 19.036], [0.781, 6.123, 19.942], [3.586, 1.967, 20.005], [6.383, 10.335, 19.944], [2.151, 4.01, 19.992], [5.017, 12.453, 19.998], [7.764, 8.235, 19.948], [2.133, 8.762, 20.847], [4.965, 4.508, 20.944], [7.736, 0.401, 20.984], [5.034, 7.703, 20.848], [7.783, 3.533, 20.979], [2.196, 11.941, 20.952]]}}], "notes_on_the_results": {"notes": ["in cell 1 the two interfaces together are rich in the semiconductor's anions, as the search could choose among a face's endings and add atoms; a real contact with fewer to draw on could have another barrier", "at electron barriers under 0.19 eV the Fermi level is inside r²SCAN's own conduction band, whose electrons may hold the barrier up", "the search could add or remove atoms at the chemical potentials given, as if from a reservoir, and the interface energy includes what that gained; had the two crystals been their only source, with pure elements left over or the alloy's proportions shifted, the same cells would give 1.30 J/m², or less if those elements reacted in turn", "along (001) this ordered alloy is a stack of pure planes, and the search tried only three of each face's four endings, so which parent compound's layer meets the contact, and a surplus of up to a plane, may come from that limit or from only a slight preference"]}, "run_times": ["structure search with the learned potential PET-MAD (194 atoms): 879 s on 16 vCPUs (AMD EPYC).", "r²SCAN relaxation in our DFT code (194 atoms): 279 s on 60 vCPUs (AMD EPYC).", "r²SCAN single point in our DFT code (194 atoms): 700 s on 60 vCPUs (AMD EPYC)."]}